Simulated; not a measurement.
{"material": "amorphous Al₀.₆Ge₀.₄O₁.₇ on Si", "family": "amorphous insulators on silicon, germanium and other cubic channels", "design": {"channel": "Si", "host": "Al", "guest": "Ge", "share": 0.4, "nitrogen": 0}, "what": "one periodic stack of amorphous Al₀.₆Ge₀.₄O₁.₇ and Si(001), with two interfaces", "formula": "Al30Ge20O101Si88", "method": "A stack is periodic, with two abrupt interfaces on Si(001), and has no native oxide, interlayer, hydrogen or fixed charge. The insulator has just enough extra anions to take the electrons of the faces' cut bonds. The insulator was melted and quenched between the faces by the learned potential PET-MAD, with every mass set to 25 u, under restraints that keep the channel whole, its back bonds free of anions, the anions apart and the film unpolarised. Then r²SCAN relaxed it for up to about eight steps at one k-point, with the channel's inner planes held, and lined up the two sides by the potentials at their atoms. The insulator's edges are medians over 6 cells of the glass alone, which PET-MAD quenched and r²SCAN relaxed. They are from PBE0 with 1/ε∞ of exact exchange, in one snapshot of PET-MAD's zero-point and 300 K vibrations. The channel's edges are HSE06's at r²SCAN's lattice, with the valence edge raised as spin–orbit coupling raises r²SCAN's. The code is our DFT code, but for the channel's lattice and spin–orbit shift and the glass's ε∞, which are VASP's.", "check_against_measurements": {"summary": "This method failed its check, against internal photoemission from one group on 12 channels and photoemission from seven groups on silicon. Between channels, a change in the insulator's conduction edge over the channel's valence edge was 0.68 eV off (root mean square), where 0.5 was allowed and predicting no change gives 0.70. A change of insulator was 0.69 eV off for electrons, against 0.64, and 0.87 for holes, against 0.92. Without silica, both were about twice as far off as predicting no change. Against internal photoemission, the conduction edges of insulators other than silica lay 0.5 eV too low on silicon, on average, and 0.5 eV too high on germanium. Barriers for holes were 0.7 eV too high on average, and Al₂O₃'s and HfO₂'s on silicon 0.9 to 2.3 eV too high. Nine of the alloy channels weren't compared, SiGe among them. The channel's gap, which the barrier for electrons subtracts, is unchecked, as are the density, the permittivity and the bonds.", "properties": {}}, "caveats": ["The potential feels no long-range field, and it sets where the ions near the interface end up, and so the interface's dipole. Melting eight pairs again in r²SCAN moved their mean barriers by up to 0.7 eV, and the standard errors leave that out.", "A stack has a gap if r²SCAN gives it over 0.3 eV at its one k-point. The others are averaged in, and the mean is unsound if they are the majority.", "By our own rule, a cell is partly crystallised if its cations' strongest Bragg peak is over half a perfect crystal's. Glassy ones have 0.15 to 0.4 of it, and some lie between.", "The hybrid's gaps of these glasses can miss those of real films by about 2 eV either way. Silica's is 9.9 eV against a measured 8.9 (Afanas'ev and Stesmans, 2000)."], "why_null": "On silicon, melts by this potential put the conduction edges of Al₂O₃, AlN and ZrO₂ 0.9 to 1.7 eV below those from internal photoemission, so such melts' barriers are left null where the cations are mostly Al or mostly Zr.", "against_photoemission": "This very pair wasn't compared. In the check's Al₂O₃ on Si, the insulator's conduction edge over the channel's valence edge is 1.37 eV below the median of 4 series of measurements (whose values span 0.6 eV), and the barrier for holes is 1.87 eV above the median of 6 series of measurements (whose values span 1.0 eV). This design may miss by another amount.", "this_stack": {"electron_barrier_ev": null, "hole_barrier_ev": null, "r2scan_gap_at_one_k_point_ev": 0.087}, "mean_of_all_stacks": {"electron_barrier_ev": null, "hole_barrier_ev": null, "percent_with_a_gap": 0.0}, "partly_crystallised": false, "strongest_bragg_peak_of_the_cations": 0.205, "mean_atom_of_the_channel_faces": {"bonds_to_insulator_anions": 2.062, "bonds_to_insulator_cations": 0.0, "bonds_along_the_face": 0.0, "share_with_under_four_bonds": 0.0}, "largest_force_left_ev_angstrom": 0.105, "quench_ps": 14.4, "structure_from_learned_potential": {"lattice_angstrom": [[10.88, 0.0, 0.0], [0.0, 10.88, 0.0], [0.0, 0.0, 32.453]], "sites_fractional": [["Si", 0.0187, 0.0114, 0.4196], ["Si", 0.2253, 0.2218, 0.4264], ["Si", 0.9852, 0.4743, 0.4144], ["Si", 0.2691, 0.7721, 0.4197], ["Si", 0.4826, 0.9717, 0.4197], ["Si", 0.7668, 0.274, 0.4231], ["Si", 0.5126, 0.5328, 0.419], ["Si", 0.7479, 0.6792, 0.4429], ["Si", 0.1331, 0.3655, 0.378], ["Si", 0.3744, 0.1232, 0.381], ["Si", 0.1285, 0.8774, 0.3766], ["Si", 0.3685, 0.6276, 0.3764], ["Si", 0.6214, 0.3794, 0.3804], ["Si", 0.8678, 0.121, 0.3813], ["Si", 0.6058, 0.8824, 0.3694], ["Si", 0.8712, 0.6318, 0.3811], ["Si", 0.9972, 0.2454, 0.3369], ["Si", 0.2527, 0.0029, 0.3354], ["Si", 0.9987, 0.751, 0.337], ["Si", 0.2486, 0.4972, 0.3357], ["Si", 0.4991, 0.2505, 0.3381], ["Si", 0.7508, 0.0, 0.3358], ["Si", 0.4942, 0.7429, 0.3329], ["Si", 0.7492, 0.5024, 0.3371], ["Si", 0.125, 0.125, 0.2933], ["Si", 0.375, 0.375, 0.2933], ["Si", 0.125, 0.625, 0.2933], ["Si", 0.375, 0.875, 0.2933], ["Si", 0.625, 0.125, 0.2933], ["Si", 0.875, 0.375, 0.2933], ["Si", 0.625, 0.625, 0.2933], ["Si", 0.875, 0.875, 0.2933], ["Si", 0.0, 0.0, 0.2514], ["Si", 0.25, 0.25, 0.2514], ["Si", 0.0, 0.5, 0.2514], ["Si", 0.25, 0.75, 0.2514], ["Si", 0.5, 0.0, 0.2514], ["Si", 0.75, 0.25, 0.2514], ["Si", 0.5, 0.5, 0.2514], ["Si", 0.75, 0.75, 0.2514], ["Si", 0.125, 0.375, 0.2095], ["Si", 0.375, 0.125, 0.2095], ["Si", 0.125, 0.875, 0.2095], ["Si", 0.375, 0.625, 0.2095], ["Si", 0.625, 0.375, 0.2095], ["Si", 0.875, 0.125, 0.2095], ["Si", 0.625, 0.875, 0.2095], ["Si", 0.875, 0.625, 0.2095], ["Si", 0.0, 0.25, 0.1676], ["Si", 0.25, 0.0, 0.1676], ["Si", 0.0, 0.75, 0.1676], ["Si", 0.25, 0.5, 0.1676], ["Si", 0.5, 0.25, 0.1676], ["Si", 0.75, 0.0, 0.1676], ["Si", 0.5, 0.75, 0.1676], ["Si", 0.75, 0.5, 0.1676], ["Si", 0.125, 0.125, 0.1257], ["Si", 0.375, 0.375, 0.1257], ["Si", 0.125, 0.625, 0.1257], ["Si", 0.375, 0.875, 0.1257], ["Si", 0.625, 0.125, 0.1257], ["Si", 0.875, 0.375, 0.1257], ["Si", 0.625, 0.625, 0.1257], ["Si", 0.875, 0.875, 0.1257], ["Si", 0.9977, 0.0021, 0.083], ["Si", 0.2498, 0.2522, 0.0827], ["Si", 0.9982, 0.5033, 0.0854], ["Si", 0.2555, 0.7437, 0.0852], ["Si", 0.5018, 0.0016, 0.0836], ["Si", 0.7512, 0.2494, 0.0833], ["Si", 0.499, 0.5008, 0.0817], ["Si", 0.748, 0.7541, 0.0823], ["Si", 0.1225, 0.3833, 0.0435], ["Si", 0.3798, 0.129, 0.0416], ["Si", 0.1287, 0.8696, 0.0471], ["Si", 0.3745, 0.626, 0.0385], ["Si", 0.6277, 0.3754, 0.041], ["Si", 0.876, 0.1288, 0.0394], ["Si", 0.6304, 0.886, 0.0394], ["Si", 0.881, 0.6312, 0.043], ["Si", 0.9797, 0.2836, 0.9998], ["Si", 0.2611, 0.9822, 0.0056], ["Si", 0.0261, 0.7385, 0.0007], ["Si", 0.2223, 0.5197, 0.9972], ["Si", 0.5249, 0.2318, 0.9974], ["Si", 0.7391, 0.0271, 0.992], ["Si", 0.476, 0.786, 0.0001], ["Si", 0.7732, 0.4896, 0.0021], ["O", 0.5946, 0.3975, 0.5307], ["O", 0.4667, 0.7588, 0.8064], ["O", 0.7139, 0.5595, 0.9629], ["O", 0.6729, 0.0678, 0.7321], ["O", 0.7633, 0.6801, 0.6634], ["Ge", 0.9188, 0.5243, 0.8003], ["Ge", 0.3248, 0.1048, 0.8741], ["O", 0.6512, 0.7948, 0.5941], ["O", 0.1558, 0.5198, 0.7039], ["Al", 0.7888, 0.6591, 0.7227], ["O", 0.1147, 0.1207, 0.4317], ["O", 0.2667, 0.4439, 0.9582], ["O", 0.9853, 0.2604, 0.6047], ["Ge", 0.5004, 0.7476, 0.9041], ["O", 0.0444, 0.2462, 0.9583], ["O", 0.517, 0.331, 0.6162], ["Al", 0.1155, 0.1262, 0.9321], ["O", 0.9297, 0.2865, 0.7214], ["Ge", 0.749, 0.6211, 0.9144], ["O", 0.3814, 0.4661, 0.5499], ["O", 0.0325, 0.5102, 0.4606], ["O", 0.1521, 0.2156, 0.759], ["O", 0.1389, 0.3581, 0.8399], ["O", 0.1204, 0.5598, 0.5323], ["O", 0.9677, 0.8158, 0.965], ["O", 0.3658, 0.4115, 0.8782], ["O", 0.7508, 0.1803, 0.8828], ["Ge", 0.7155, 0.8534, 0.861], ["Ge", 0.3122, 0.2049, 0.7787], ["Al", 0.6194, 0.3623, 0.6564], ["Ge", 0.08, 0.8122, 0.794], ["O", 0.3956, 0.7497, 0.5919], ["Al", 0.0206, 0.4269, 0.7145], ["O", 0.4282, 0.1322, 0.7509], ["O", 0.6014, 0.0818, 0.818], ["Al", 0.3221, 0.6971, 0.7915], ["Al", 0.9226, 0.9014, 0.9192], ["O", 0.9573, 0.1786, 0.8223], ["O", 0.4176, 0.2078, 0.542], ["O", 0.9067, 0.5372, 0.696], ["O", 0.4739, 0.1496, 0.8884], ["O", 0.053, 0.8039, 0.891], ["O", 0.9127, 0.0749, 0.7115], ["O", 0.7916, 0.5731, 0.4752], ["O", 0.1267, 0.9617, 0.6064], ["Al", 0.8885, 0.1108, 0.8644], ["O", 0.8888, 0.5627, 0.9002], ["O", 0.5871, 0.4818, 0.6891], ["O", 0.6022, 0.6229, 0.8897], ["Ge", 0.8457, 0.5495, 0.6463], ["O", 0.2048, 0.7059, 0.4576], ["O", 0.3487, 0.3069, 0.6871], ["O", 0.5738, 0.0154, 0.4552], ["Ge", 0.9518, 0.9905, 0.5965], ["O", 0.2422, 0.7904, 0.6706], ["O", 0.2779, 0.1177, 0.8231], ["O", 0.7712, 0.262, 0.5659], ["Ge", 0.897, 0.8809, 0.5029], ["O", 0.1785, 0.3109, 0.5545], ["Al", 0.2583, 0.436, 0.6706], ["O", 0.1236, 0.6297, 0.9864], ["O", 0.2197, 0.8022, 0.5376], ["O", 0.9964, 0.6457, 0.8241], ["Al", 0.0613, 0.1787, 0.7094], ["Al", 0.504, 0.6111, 0.7044], ["O", 0.7362, 0.2583, 0.4713], ["O", 0.7201, 0.7537, 0.8187], ["Al", 0.3429, 0.3376, 0.9272], ["O", 0.3252, 0.5555, 0.821], ["Al", 0.5826, 0.1421, 0.7693], ["Ge", 0.8658, 0.9248, 0.6968], ["O", 0.7763, 0.9705, 0.5202], ["O", 0.6278, 0.128, 0.985], ["Ge", 0.1429, 0.2866, 0.6114], ["Al", 0.7392, 0.3296, 0.5184], ["Al", 0.3726, 0.7244, 0.6427], ["O", 0.1986, 0.068, 0.5261], ["O", 0.7475, 0.811, 0.4672], ["O", 0.6098, 0.6475, 0.4276], ["O", 0.3455, 0.736, 0.9], ["O", 0.5389, 0.7485, 0.9572], ["Al", 0.6927, 0.3974, 0.8024], ["Al", 0.2199, 0.4673, 0.5604], ["Ge", 0.2256, 0.4799, 0.8564], ["Al", 0.2402, 0.6597, 0.7111], ["O", 0.5844, 0.3326, 0.8401], ["O", 0.0253, 0.4318, 0.7719], ["Al", 0.1459, 0.9214, 0.6594], ["Ge", 0.873, 0.3678, 0.588], ["O", 0.8742, 0.4329, 0.5315], ["Ge", 0.5978, 0.6837, 0.7915], ["Al", 0.6147, 0.0717, 0.6811], ["O", 0.2074, 0.4406, 0.6165], ["Al", 0.4953, 0.5205, 0.5131], ["O", 0.2685, 0.2652, 0.4709], ["O", 0.8314, 0.4215, 0.8284], ["O", 0.8723, 0.3843, 0.9891], ["O", 0.3756, 0.3435, 0.7906], ["O", 0.3807, 0.6413, 0.7402], ["Al", 0.1464, 0.7027, 0.5073], ["Ge", 0.3276, 0.1578, 0.6684], ["Al", 0.2187, 0.8213, 0.8803], ["O", 0.8033, 0.5657, 0.7664], ["Ge", 0.4804, 0.331, 0.5654], ["O", 0.6896, 0.277, 0.7644], ["Ge", 0.9379, 0.5559, 0.5015], ["O", 0.7583, 0.419, 0.6308], ["O", 0.5149, 0.746, 0.6688], ["O", 0.1498, 0.5756, 0.8889], ["O", 0.2474, 0.2084, 0.9101], ["Al", 0.2665, 0.2055, 0.5219], ["O", 0.46, 0.0673, 0.6657], ["O", 0.3665, 0.8846, 0.9899], ["O", 0.8019, 0.9814, 0.9513], ["O", 0.4657, 0.2955, 0.9581], ["O", 0.5777, 0.5217, 0.8024], ["O", 0.3764, 0.8721, 0.4331], ["O", 0.5681, 0.8799, 0.8811], ["O", 0.7901, 0.7791, 0.9053], ["O", 0.9412, 0.5202, 0.6042], ["Ge", 0.5246, 0.7764, 0.561], ["Al", 0.7862, 0.2031, 0.7237], ["Ge", 0.6095, 0.1802, 0.8599], ["O", 0.1787, 0.7254, 0.757], ["O", 0.6267, 0.6831, 0.7373], ["O", 0.1082, 0.3088, 0.675], ["O", 0.2212, 0.7892, 0.8267], ["O", 0.6847, 0.2221, 0.6765], ["O", 0.2604, 0.1785, 0.6189], ["Al", 0.1658, 0.9399, 0.5521], ["O", 0.3508, 0.578, 0.6674], ["O", 0.9953, 0.056, 0.9044], ["Al", 0.6413, 0.9285, 0.4944], ["O", 0.1752, 0.0347, 0.9708], ["O", 0.2563, 0.974, 0.8923], ["Al", 0.6539, 0.7936, 0.6462], ["O", 0.4577, 0.4918, 0.4627], ["O", 0.9878, 0.8858, 0.664], ["Al", 0.4503, 0.434, 0.8273], ["O", 0.7164, 0.9378, 0.6668], ["O", 0.971, 0.7209, 0.506], ["O", 0.8387, 0.9532, 0.8611], ["O", 0.1855, 0.0661, 0.6876], ["Al", 0.011, 0.6489, 0.8799], ["O", 0.8519, 0.806, 0.731], ["O", 0.9954, 0.9216, 0.5464], ["O", 0.5224, 0.8986, 0.5275], ["O", 0.9768, 0.9356, 0.46], ["O", 0.8829, 0.3679, 0.4214], ["Al", 0.054, 0.2859, 0.8016], ["O", 0.5566, 0.6542, 0.5283]]}, "structure_after_r2scan": {"lattice_angstrom": [[10.88, 0.0, 0.0], [0.0, 10.88, 0.0], [0.0, 0.0, 32.453]], "sites_fractional": [["Si", 0.0189, 0.0098, 0.4183], ["Si", 0.225, 0.2191, 0.426], ["Si", 0.984, 0.4729, 0.4133], ["Si", 0.2697, 0.7711, 0.4193], ["Si", 0.4856, 0.9673, 0.4192], ["Si", 0.7653, 0.2739, 0.422], ["Si", 0.5125, 0.5305, 0.4182], ["Si", 0.7494, 0.6755, 0.4429], ["Si", 0.1341, 0.3643, 0.3775], ["Si", 0.3761, 0.1213, 0.3806], ["Si", 0.1295, 0.8759, 0.3762], ["Si", 0.3688, 0.6268, 0.3761], ["Si", 0.6202, 0.3777, 0.3798], ["Si", 0.8672, 0.1201, 0.3811], ["Si", 0.613, 0.876, 0.3705], ["Si", 0.8701, 0.6328, 0.3802], ["Si", 0.9967, 0.2447, 0.3368], ["Si", 0.2526, 0.0023, 0.3353], ["Si", 0.9992, 0.7512, 0.3367], ["Si", 0.2486, 0.497, 0.3354], ["Si", 0.4985, 0.2496, 0.3375], ["Si", 0.7509, 0.9994, 0.3356], ["Si", 0.4948, 0.7431, 0.3332], ["Si", 0.7482, 0.5017, 0.3371], ["Si", 0.125, 0.125, 0.2933], ["Si", 0.375, 0.375, 0.2933], ["Si", 0.125, 0.625, 0.2933], ["Si", 0.375, 0.875, 0.2933], ["Si", 0.625, 0.125, 0.2933], ["Si", 0.875, 0.375, 0.2933], ["Si", 0.625, 0.625, 0.2933], ["Si", 0.875, 0.875, 0.2933], ["Si", 0.0, 0.0, 0.2514], ["Si", 0.25, 0.25, 0.2514], ["Si", 0.0, 0.5, 0.2514], ["Si", 0.25, 0.75, 0.2514], ["Si", 0.5, 0.0, 0.2514], ["Si", 0.75, 0.25, 0.2514], ["Si", 0.5, 0.5, 0.2514], ["Si", 0.75, 0.75, 0.2514], ["Si", 0.125, 0.375, 0.2095], ["Si", 0.375, 0.125, 0.2095], ["Si", 0.125, 0.875, 0.2095], ["Si", 0.375, 0.625, 0.2095], ["Si", 0.625, 0.375, 0.2095], ["Si", 0.875, 0.125, 0.2095], ["Si", 0.625, 0.875, 0.2095], ["Si", 0.875, 0.625, 0.2095], ["Si", 0.0, 0.25, 0.1676], ["Si", 0.25, 0.0, 0.1676], ["Si", 0.0, 0.75, 0.1676], ["Si", 0.25, 0.5, 0.1676], ["Si", 0.5, 0.25, 0.1676], ["Si", 0.75, 0.0, 0.1676], ["Si", 0.5, 0.75, 0.1676], ["Si", 0.75, 0.5, 0.1676], ["Si", 0.125, 0.125, 0.1257], ["Si", 0.375, 0.375, 0.1257], ["Si", 0.125, 0.625, 0.1257], ["Si", 0.375, 0.875, 0.1257], ["Si", 0.625, 0.125, 0.1257], ["Si", 0.875, 0.375, 0.1257], ["Si", 0.625, 0.625, 0.1257], ["Si", 0.875, 0.875, 0.1257], ["Si", 0.9975, 0.0018, 0.0829], ["Si", 0.2495, 0.2517, 0.0827], ["Si", 0.9979, 0.5029, 0.0851], ["Si", 0.2548, 0.7441, 0.0848], ["Si", 0.5013, 0.0016, 0.0833], ["Si", 0.7505, 0.2494, 0.0831], ["Si", 0.4987, 0.5007, 0.0817], ["Si", 0.7479, 0.7541, 0.0822], ["Si", 0.1222, 0.3812, 0.0434], ["Si", 0.3778, 0.1279, 0.0415], ["Si", 0.1264, 0.8689, 0.0467], ["Si", 0.3737, 0.6247, 0.0383], ["Si", 0.6251, 0.3738, 0.0409], ["Si", 0.8755, 0.1277, 0.0395], ["Si", 0.6294, 0.8842, 0.0392], ["Si", 0.8795, 0.6305, 0.0428], ["Si", 0.9784, 0.2829, 0.9996], ["Si", 0.2599, 0.9803, 0.0051], ["Si", 0.0262, 0.7351, 0.0005], ["Si", 0.2222, 0.5171, 0.9971], ["Si", 0.524, 0.2282, 0.9972], ["Si", 0.7385, 0.0248, 0.9923], ["Si", 0.4743, 0.7849, 0.0], ["Si", 0.7718, 0.4873, 0.0026], ["O", 0.5894, 0.4002, 0.5293], ["O", 0.4627, 0.7513, 0.8051], ["O", 0.7118, 0.5563, 0.9632], ["O", 0.6698, 0.0637, 0.7303], ["O", 0.7625, 0.6754, 0.6631], ["Ge", 0.9165, 0.5176, 0.7997], ["Ge", 0.3223, 0.0989, 0.8735], ["O", 0.6541, 0.7807, 0.593], ["O", 0.1547, 0.5104, 0.7024], ["Al", 0.7871, 0.6558, 0.7223], ["O", 0.1134, 0.1194, 0.4309], ["O", 0.2661, 0.4402, 0.9581], ["O", 0.9791, 0.2548, 0.6024], ["Ge", 0.4975, 0.7429, 0.9039], ["O", 0.0417, 0.2438, 0.9579], ["O", 0.5122, 0.3357, 0.615], ["Al", 0.1116, 0.1237, 0.9319], ["O", 0.927, 0.2817, 0.7201], ["Ge", 0.746, 0.6168, 0.9146], ["O", 0.373, 0.4629, 0.5482], ["O", 0.0327, 0.507, 0.4591], ["O", 0.1497, 0.2101, 0.7577], ["O", 0.1374, 0.3504, 0.8388], ["O", 0.1111, 0.5522, 0.5307], ["O", 0.9686, 0.8102, 0.9639], ["O", 0.3629, 0.4042, 0.8776], ["O", 0.7487, 0.1739, 0.8811], ["Ge", 0.7135, 0.847, 0.861], ["Ge", 0.3099, 0.1981, 0.7779], ["Al", 0.6164, 0.3586, 0.6553], ["Ge", 0.0771, 0.8011, 0.7933], ["O", 0.3967, 0.7629, 0.593], ["Al", 0.018, 0.4216, 0.714], ["O", 0.424, 0.1247, 0.7493], ["O", 0.5986, 0.0763, 0.8162], ["Al", 0.3188, 0.688, 0.7905], ["Al", 0.9212, 0.8972, 0.9191], ["O", 0.9558, 0.1706, 0.8209], ["O", 0.4173, 0.2061, 0.5413], ["O", 0.9065, 0.5326, 0.6951], ["O", 0.4718, 0.1423, 0.8874], ["O", 0.0514, 0.7977, 0.8899], ["O", 0.909, 0.0708, 0.7096], ["O", 0.7939, 0.5694, 0.475], ["O", 0.126, 0.9529, 0.6058], ["Al", 0.887, 0.1044, 0.8635], ["O", 0.8841, 0.5578, 0.8987], ["O", 0.5847, 0.4773, 0.6882], ["O", 0.5996, 0.6182, 0.8894], ["Ge", 0.8445, 0.5447, 0.6457], ["O", 0.2056, 0.7046, 0.4572], ["O", 0.3454, 0.3018, 0.6848], ["O", 0.5742, 0.013, 0.4552], ["Ge", 0.9519, 0.9824, 0.5949], ["O", 0.2401, 0.7856, 0.6706], ["O", 0.2753, 0.1123, 0.8224], ["O", 0.7615, 0.2614, 0.5648], ["Ge", 0.8989, 0.877, 0.5011], ["O", 0.1737, 0.301, 0.5537], ["Al", 0.2582, 0.4323, 0.6683], ["O", 0.1234, 0.6268, 0.986], ["O", 0.2185, 0.7892, 0.5388], ["O", 0.995, 0.6379, 0.8237], ["Al", 0.0579, 0.1721, 0.7083], ["Al", 0.5038, 0.6065, 0.7042], ["O", 0.7321, 0.2591, 0.47], ["O", 0.7177, 0.7485, 0.8182], ["Al", 0.3403, 0.3325, 0.9271], ["O", 0.3215, 0.5463, 0.8199], ["Al", 0.5785, 0.1368, 0.7677], ["Ge", 0.863, 0.9202, 0.6957], ["O", 0.7821, 0.9724, 0.5182], ["O", 0.6278, 0.1257, 0.9847], ["Ge", 0.1365, 0.2795, 0.6118], ["Al", 0.7341, 0.3304, 0.5173], ["Al", 0.3715, 0.7231, 0.6427], ["O", 0.2083, 0.0555, 0.5252], ["O", 0.7491, 0.8075, 0.4674], ["O", 0.6114, 0.6429, 0.4274], ["O", 0.3432, 0.7273, 0.8983], ["O", 0.5361, 0.7469, 0.9567], ["Al", 0.6888, 0.3895, 0.802], ["Al", 0.2115, 0.4578, 0.559], ["Ge", 0.2227, 0.4723, 0.856], ["Al", 0.2383, 0.6514, 0.7101], ["O", 0.5814, 0.3252, 0.8392], ["O", 0.0232, 0.4255, 0.7711], ["Al", 0.1436, 0.9152, 0.6591], ["Ge", 0.8671, 0.3636, 0.5868], ["O", 0.873, 0.4274, 0.5305], ["Ge", 0.5953, 0.6774, 0.7914], ["Al", 0.612, 0.067, 0.6795], ["O", 0.2019, 0.4342, 0.6149], ["Al", 0.4862, 0.52, 0.5118], ["O", 0.2671, 0.2602, 0.4708], ["O", 0.8286, 0.4134, 0.8268], ["O", 0.8718, 0.3838, 0.989], ["O", 0.3771, 0.3351, 0.7895], ["O", 0.3786, 0.6328, 0.739], ["Al", 0.144, 0.6975, 0.5063], ["Ge", 0.3241, 0.1521, 0.667], ["Al", 0.2168, 0.8148, 0.8792], ["O", 0.8044, 0.5634, 0.7656], ["Ge", 0.4773, 0.3311, 0.5642], ["O", 0.686, 0.2718, 0.763], ["Ge", 0.9413, 0.5499, 0.5015], ["O", 0.7566, 0.4144, 0.6303], ["O", 0.5148, 0.7402, 0.6684], ["O", 0.1456, 0.5664, 0.8886], ["O", 0.2446, 0.2031, 0.9093], ["Al", 0.266, 0.1977, 0.5216], ["O", 0.4576, 0.063, 0.6636], ["O", 0.3654, 0.8835, 0.9892], ["O", 0.8023, 0.978, 0.9517], ["O", 0.4634, 0.2882, 0.9574], ["O", 0.5758, 0.5152, 0.802], ["O", 0.3781, 0.8696, 0.4327], ["O", 0.5651, 0.8741, 0.88], ["O", 0.787, 0.775, 0.9056], ["O", 0.9377, 0.5154, 0.603], ["Ge", 0.5241, 0.7771, 0.5607], ["Al", 0.7828, 0.1991, 0.7222], ["Ge", 0.6066, 0.1725, 0.8588], ["O", 0.1757, 0.7135, 0.7563], ["O", 0.6249, 0.6774, 0.7372], ["O", 0.1032, 0.2986, 0.6723], ["O", 0.2182, 0.7812, 0.8255], ["O", 0.6814, 0.2177, 0.6748], ["O", 0.2562, 0.1718, 0.6175], ["Al", 0.1699, 0.9303, 0.5521], ["O", 0.3474, 0.5748, 0.6654], ["O", 0.9936, 0.0512, 0.9038], ["Al", 0.6445, 0.9293, 0.4943], ["O", 0.1744, 0.0316, 0.9698], ["O", 0.2577, 0.966, 0.8909], ["Al", 0.6531, 0.7871, 0.6452], ["O", 0.4532, 0.4892, 0.4612], ["O", 0.9861, 0.8791, 0.6638], ["Al", 0.4476, 0.4269, 0.8268], ["O", 0.7142, 0.9325, 0.6653], ["O", 0.9709, 0.7177, 0.5043], ["O", 0.8364, 0.947, 0.8606], ["O", 0.1827, 0.0603, 0.6867], ["Al", 0.0084, 0.6427, 0.8796], ["O", 0.848, 0.8034, 0.7304], ["O", 0.9988, 0.9191, 0.5443], ["O", 0.529, 0.9031, 0.529], ["O", 0.9793, 0.9295, 0.458], ["O", 0.8804, 0.3686, 0.4202], ["Al", 0.0521, 0.2789, 0.8006], ["O", 0.5426, 0.6565, 0.5264]]}, "definitions": "The barrier for holes is the channel's valence edge less the insulator's, and that for electrons is the insulator's conduction edge less the channel's. By our own rule, the glass's valence edge passes over one filled level for every 20 anions, which in oxides usually puts it 0.2 to 0.7 eV under the highest, and with nitrogen can put it further. Its conduction edge passes over up to as many empty levels that are spread over fewer than ten atoms.", "run_times": ["r²SCAN and HSE06 on the channel's crystal in our DFT code (8 atoms): 26 s on 16 vCPUs (Intel Xeon).", "melt, quench and vibrations of the glass with PET-MAD, 6 runs (116 atoms): 2,377 to 3,209 s each on 4 vCPUs (AMD EPYC).", "r²SCAN relaxation of the glass in our DFT code, 6 runs (116 atoms): 170 to 387 s each on 16 vCPUs (AMD EPYC, Intel Xeon).", "levels of the glass in our DFT code, once with HSE06 and twice with dielectric-dependent PBE0, 6 runs (116 atoms): 204 to 743 s each on 16 vCPUs (AMD EPYC, Intel Xeon).", "melt and quench of the insulator on the channel with PET-MAD, 10 runs (239 atoms): 960 to 1,611 s each on 16 vCPUs (AMD EPYC, Intel Xeon).", "r²SCAN relaxation of the stack in our DFT code, 10 runs (239 atoms): 114 to 438 s each on 16 vCPUs (AMD EPYC, Intel Xeon)."]}